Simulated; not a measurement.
{"formula": "Hg3UCl6", "space_group": "C2/c", "property": "altermagnetism and spin splitting", "method": {"name": "r²SCAN+rVV10", "program": "dft", "known_error": "Its classing of a given order agreed with a second analysis for all 137 antiferromagnets in our tests, so it is as sure as the calculated order and structure."}, "notes": ["These values belong to the calculated collinear order, which may well not be the real one, and another order would have others.", "The values leave out spin–orbit coupling.", "The remaining notes are on the crystal's structure and ground state.", "A partly filled 5f shell has several states in r²SCAN, and a calculation can end in one that is up to 0.1 eV per atom above the lowest, with another gap and another ranking of the magnetic orders. In our tests against measurement, r²SCAN bound uranium's fluorides and chlorides too strongly, by 0.06 to 0.24 eV per atom, and most at its highest valences.", "The moments on uranium are the spins alone, without the orbital moment, which opposes the spin and is usually as large or larger. The real moments on uranium, and their order, may be quite different, or they may vanish.", "The ground state's band edges weren't searched for again with spin–orbit coupling, so its gap with that may be too wide. The ground state's two gaps alone don't show whether spin–orbit coupling has inverted the bands.", "r²SCAN+rVV10 can give a metal moments that are too large, or that the real one lacks, and can choose the wrong order."], "caution": "The crystal's structure or ground state is in some doubt; see the notes after the results.", "values": {"is_altermagnet": false, "largest_spin_moment_within_a_sphere_μB": 1.09}, "structure": {"cell": {"a": 10.867, "b": 8.866, "c": 12.911, "beta": 96.14}, "sites": [["Hg", "4e", 0, 0.1998, 0.25], ["Hg", "8f", 0.1646, 0.2266, 0.4186], ["U", "4c", 0.25, 0.25, 0], ["Cl", "8f", 0.0481, 0.1497, 0.9111], ["Cl", "8f", 0.1316, 0.4431, 0.0949], ["Cl", "8f", 0.2394, 0.0648, 0.1483]], "relaxed_in": "r²SCAN+rVV10", "starting_structure": "a calculated one from the Alexandria database"}, "ground_state": {"method": "r²SCAN+rVV10", "program": "dft", "energy_above_hull_meV_per_atom": 40, "magnetic_order": "antiferromagnetic"}, "notes_on_the_results": {"notes": ["In the calculated order, spins are opposed in all of the U–U pairs at 7.01 Å and in all at 7.83 Å. The real crystal's pattern can be another.", "It isn't an altermagnet, since a translation takes one spin's atoms to the other's, which makes the two spins' bands the same at every k-point. None of the orders that were searched is one.", "The remaining notes are on the crystal's structure and ground state.", "The crystal's relaxation began in space group P2_1/c with 20 atoms in the primitive cell, and didn't keep that symmetry.", "Against the structure on which the magnetic orders were first compared, the lowest one's relaxation shifts atoms by up to 0.89 Å.", "r²SCAN puts the filled 5f levels of uranium too high and the empty ones too low, which can close a gap. Such salts are usually insulators, so the real crystal may well have a gap."]}}